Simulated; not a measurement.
{"formula": "Sc3Ni7Zn2", "space_group": "R-3m", "property": "electric field gradients and quadrupole couplings", "method": {"name": "r²SCAN", "program": "our DFT code", "known_error": "In our tests on 74 crystals, 83 quadrupole couplings of various elements lay typically 10% from the measured ones, and within 25% four times in five, though small ones can be far off."}, "notes": ["The gradients are for atoms at rest. Vzz is the tensor's principal value of largest size. A coupling is the size of eQVzz/h, for the isotope's tabulated quadrupole moment Q (Stone, IAEA, INDC(NDS)-0833, 2021). A site's number counts its element's sites in the structure's order."], "caution": "Some of these results are doubtful; see the notes after them.", "structure": {"cell": {"a": 4.907, "c": 23.165}, "sites": [["Sc", "3a", 0, 0, 0], ["Sc", "6c", 0, 0, 0.1396], ["Ni", "3b", 0, 0, 0.5], ["Ni", "18h", 0.165, 0.835, 0.2484], ["Zn", "6c", 0, 0, 0.334]], "relaxed_in": "r²SCAN", "starting_structure": "a calculated one from the Alexandria database"}, "values": {"sites": {"Sc1": {"Vzz_1e21_V_per_m2": 1.58, "asymmetry": 0.0, "Vzz_axis": "along c", "isotope": "45Sc", "quadrupole_coupling_size_MHz": 8.39, "highest_NQR_line_MHz": 1.8}, "Sc2": {"Vzz_1e21_V_per_m2": 0.5, "asymmetry": 0.0, "Vzz_axis": "along c", "isotope": "45Sc", "quadrupole_coupling_size_MHz": 2.67, "highest_NQR_line_MHz": 0.572}, "Ni1": {"Vzz_1e21_V_per_m2": -1.3, "asymmetry": 0.0, "isotope": "61Ni", "quadrupole_coupling_size_MHz": 5.09, "highest_NQR_line_MHz": 2.55}, "Ni2": {"Vzz_1e21_V_per_m2": -3.96, "asymmetry": 0.06, "isotope": "61Ni", "quadrupole_coupling_size_MHz": 15.5, "highest_NQR_line_MHz": 7.76}, "Zn": {"Vzz_1e21_V_per_m2": -5.7, "asymmetry": 0.0, "isotope": "67Zn", "quadrupole_coupling_size_MHz": 16.8, "highest_NQR_line_MHz": 5.05}}}, "ground_state": {"method": "r²SCAN", "program": "our DFT code", "energy_above_hull_meV_per_atom": 18, "magnetic_order": "none"}, "notes_on_the_results": {"notes": ["The gradient at Ni1 and Ni2 is less sure than the known error says. In our repeats of gradients over 0.3 × 10²¹ V/m² that passed our other checks, our DFT code's and VASP's sizes differed by over a quarter at 17 of 48 sites of Ni and 12 of 44 of Ir, against 4% of all others.", "At Ni1, Ni2 and Zn, a coarser mesh of k-points may change the gradient by up to a quarter, or by 0.04 × 10²¹ V/m² where it is small."]}, "run_times": {"this_property": ["Our DFT code, r²SCAN single point with electric field gradients (12 atoms, 1,323 k-points): 17 s on 16 vCPUs (AMD EPYC).", "Our DFT code, r²SCAN single point with electric field gradients (12 atoms, 675 k-points): 25 s on 4 vCPUs (AMD EPYC).", "Together these used 6.2 vCPU-minutes."]}}